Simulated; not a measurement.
{"property": "adsorption energy", "adsorbate": "CF3COOH", "adsorbate_name": "trifluoroacetic acid", "adsorbate_formula": "C2HF3O2", "surface": "bare Ru(0001)", "series": ["Adsorption of the carboxylic acids, RCOOH, on bare Ru(0001), changing the group R", "Adsorption of CF3COOH on the close-packed faces of bare metals, changing the metal", "Adsorption of CF3COOH on the metals, nitrides and oxides that meet in selective deposition, changing the surface", "Adsorption of CF3COOH on Ru(0001), changing how the surface is ended"], "definition": "The energy of the slab with one adsorbate, less those of the relaxed clean slab and the free adsorbate, so that a negative one means binding. It has no zero-point, thermal or spin–orbit term.", "method": "Plane-wave PAW DFT, with a dipole correction and Gaussian smearing of 0.2 eV, extrapolated to none. r²SCAN+rVV10 relaxed the slabs at a cutoff of 570 eV with a shifted 2×2 mesh, and their energies are single points with a shifted 3×3 mesh. rev-vdW-DF2 and vdW-DF2 each relaxed the lowest structure and its references again, with no search of its own (so a looser form may be lower in it) and with the slab scaled to its own lattice, at 510 eV (570 for vdW-DF2). The free adsorbate is in a box, at Γ with 0.01 eV of smearing. The DFT code's cutoffs are the middle of a smooth edge, and its single points have its search for lower electronic states. The slab's runs have no spin.", "slab": "The slab was cut from the bulk crystal, with 4 atomic layers. The lowest 2 are held at the bulk's places. Its cell has 64 Ru, and one adsorbate on one side, which is 0.99 per nm².", "search": "The learned potential PET-MAD with D3 and another learned potential proposed poses from 240 starts and 48 further moves. DFT took a few steps in 10 trials, and went on to relax 3. The search was for the whole molecule, and didn't look for its reactions, whose products may lie much lower. Starts were put in contact, so a barrier may lie between the gas and a structure here.", "known_errors": "Against 16 measured energies of NH₃ and small organic molecules on Cu, Ag, Au and Pt, r²SCAN+rVV10 failed our check. It missed them by 0.22 eV on average (31% of their mean), always binding too strongly, and changes between like cases by 0.22 eV (42%). The other methods' errors in the energies were 11% in rev-vdW-DF2, 34% in vdW-DF2 and 55% in RPBE (4 cases). None of those adsorbates had F. Against the RPA on its own structures, on Cu, Ru, Mo and TiN, r²SCAN+rVV10 bound molecules more strongly by 0.42 eV on average (44%, in 38 cases), and atoms and radicals by 0.45 eV (12%, in 17). rev-vdW-DF2 did so by 21% and 13%. In 70 random cases, two searches that were at least as thorough as this one differed by over 0.05 eV in five (by up to 1.2 eV, or about 50%), and in a sixth only one of them found a minimum with the molecule whole. So a lower structure is missed in a few per cent or more. In 25 cases, 1.3 to 2 times the area moved the energy by 0.02 eV on average (1%), and 0.19 at most. On ten metallic faces two more held layers moved CO's and O's energies by 0.06 eV on average (2%), and by 0.13 at most.", "adsorption_energy_eV": {"r²SCAN+rVV10": -1.41, "rev-vdW-DF2": -1.11, "vdW-DF2": -0.6}, "agreement": "The 3 functionals agree on the sign. They span 0.81 eV, or 57% of r²SCAN+rVV10's value.", "log10_of_the_desorption_rate_per_s": {"about": "Only an estimate, which takes the binding energy for the barrier. Its prefactor of 1e16 per second is assumed, and could be off by two or three powers of ten. Each 0.1 eV of error in the energy is about another, and r²SCAN+rVV10 mostly binds too strongly, so the true rate is probably higher, and may lie outside the range. A reaction may come first.", "150 °C": {"r²SCAN+rVV10": -1, "range_over_the_functionals": [-1, 9]}, "300 °C": {"r²SCAN+rVV10": 4, "range_over_the_functionals": [4, 11]}}, "in_r²SCAN+rVV10": {"geometry": {"about": "A bond here is a distance within 0.4 Å of the sum of two covalent radii, or 0.3 Å with H.", "binding": "1 of its C is bonded to 1 Ru of the surface; 2 of its O are each bonded to 1 Ru of the surface.", "bonds_to_the_surface": {"adsorbate C (which had bonds to 1 C and 2 O) to surface Ru": {"ang": [2.12], "bond_index_ICOBI": [0.57]}, "adsorbate O (which had bonds to 1 C) to surface Ru": {"ang": [2.06], "bond_index_ICOBI": [0.41]}, "adsorbate O (which had bonds to 1 C and 1 H) to surface Ru": {"ang": [2.2], "bond_index_ICOBI": [0.25]}}, "height_of_its_lowest_O_over_the_outermost_Ru_ang": 1.94, "its_most_changed_bonds_free_and_adsorbed_ang": {"C–O": [[1.194, 1.347], [1.335, 1.486]], "C–F": [[1.326, 1.342], [1.34, 1.347], [1.34, 1.341]], "C–C": [[1.545, 1.532]]}, "largest_move_in_the_slab_but_for_H_ang": {"Ru": 0.05}, "shortest_distance_to_its_periodic_images_ang": 6.88}, "parts_of_the_energy_eV": {"straining_the_slab": 0.08, "straining_the_adsorbate": 2.86, "joining_the_two_in_those_shapes": -4.35}, "rVV10's_term_within_the_whole_eV": -0.48, "bader_charges_e": {"net_on_the_adsorbate's_atoms": -0.82, "at_its_closest_bonds_before_and_after": {"adsorbate C (which had bonds to 1 C and 2 O)": [1.75, 0.9], "adsorbate O (which had bonds to 1 C)": [-1.18, -1.09], "adsorbate O (which had bonds to 1 C and 1 H)": [-1.14, -1.07], "surface Ru": [-0.06, 0.09]}}, "dipole_of_the_free_adsorbate_debye": 2.21, "work_function_clean_and_covered_eV": [5.15, 5.27], "d_band_centre_of_the_clean_site_from_the_fermi_level_eV": {"Ru": -1.59}, "other_relaxed_structures": [{"binding": "1 of its O is bonded to 1 Ru of the surface.", "closest_bonds": ["adsorbate O (which had bonds to 1 C) to surface Ru, 2.16 Å"], "energy_from_the_same_zero_eV": -0.99}], "structure": {"about": "In Å, from the slab's nearest atom, with z along the outward normal.", "cell_ang": [[10.788, 0.0, 0.0], [-5.394, 9.343, 0.0], [0.0, 0.0, 27.0]], "adsorbate": ["O 1.70 1.81 2.10", "C 1.88 0.35 1.92", "O 0.68 -0.26 1.92", "C 2.73 -0.11 3.12", "F 3.93 0.49 3.15", "F 2.11 0.17 4.28", "F 2.93 -1.43 3.08", "H 0.92 1.93 2.68"], "nearest_atoms_of_the_slab": ["Ru 0.00 0.00 0.00", "Ru 2.69 0.06 -0.01", "Ru 1.36 2.39 0.00", "Ru 1.33 -2.30 -0.03", "Ru 4.07 2.40 -0.04", "Ru 4.05 -2.29 -0.02", "Ru -1.38 -2.31 -0.03", "Ru 5.40 0.04 -0.02", "Ru -1.38 2.40 -0.03", "Ru 2.70 4.73 -0.03"]}}, "as_the_other_functionals_relaxed_it": {"rev-vdW-DF2": {"lattice_longer_by_percent": 0.5, "bond_from_its_C_to_Ru_ang": 2.13}, "vdW-DF2": {"lattice_longer_by_percent": 3.6, "bond_from_its_C_to_Ru_ang": 2.21}}, "orbital_levels_from_the_vacuum_eV": {"about": "An empty level within 1.2 eV of the vacuum is left out.", "r²SCAN+rVV10": {"free_adsorbate": {"highest_filled": -7.88, "lowest_empty": -2.14}}}, "runs_below": "They are those on the slab with its adsorbate, and any that ran out of memory. The references' had like inputs, and are left out with their warnings. The first steps were stopped after six on purpose, which the DFT code can call a failure.", "run_times": ["relaxations with a learned potential, and not DFT (72 atoms): 41 s on one shared H100.", "search for poses with the learned potential PET-MAD-S 1.6.0 and D3 (72 atoms): 1,093 s on 16 vCPUs (AMD EPYC).", "r²SCAN+rVV10 first steps from several poses in the DFT code, 3 runs (72 atoms): 408 to 811 s each on 8 vCPUs (AMD EPYC).", "r²SCAN+rVV10 relaxation, 2 runs (72 atoms): 266 to 324 s each on 8 vCPUs (AMD EPYC).", "r²SCAN+rVV10 single point, 2 runs (72 atoms): 451 to 898 s each on 8 vCPUs (AMD EPYC).", "rev-vdW-DF2 relaxation (72 atoms): 158 s on 8 vCPUs (AMD EPYC).", "rev-vdW-DF2 single point (72 atoms): 129 s on 8 vCPUs (AMD EPYC).", "vdW-DF2 relaxation (72 atoms): 221 s on 8 vCPUs (AMD EPYC).", "vdW-DF2 single point (72 atoms): 91 s on 8 vCPUs (AMD EPYC)."]}